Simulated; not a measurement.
{"formula": "YOs2", "space_group": "P6_3/mmc", "property": "relaxed structure and ground state", "method": {"name": "PBE0", "program": "dft", "in_general": "The crystal is relaxed with density functional theory in a plane-wave PAW code, using PBE0, a hybrid functional with a quarter of exact exchange, with spin. DFT starts from a learned potential's guess (PET-MAD or PET-OMat) where that lies near the starting structure, and from the starting structure too where the guess goes far. A few collinear magnetic orders are tried wherever a moment survives, and the relaxation keeps the starting symmetry unless such an order lowers it. All this is at 0 K, for perfectly ordered crystals, without zero-point energy, spin–orbit coupling, a Hubbard U or long-range dispersion forces. Here r²SCAN relaxes each crystal first and searches its magnetic orders. PBE0 then relaxes it again on a coarser k-mesh, and its energy is corrected to the usual mesh by the change that r²SCAN shows between the two. In HSE06, where we tested it, that leaves an error of about 2 meV per atom in an insulator, and up to 20 in a metal. Where both functionals give a crystal no moments and a gap of over 0.15 eV, and r²SCAN shows that the coarser mesh displaces its structure, that is corrected in the same way."}, "notes": ["PBE0 began from r²SCAN's result, and ran on a coarser k-mesh. Its energy is corrected to the usual mesh by the change that r²SCAN shows between the two, which in a metal leaves it uncertain by 5 to 20 meV per atom."], "values": {"volume_Å3_per_atom": 17.7, "density_g_per_cm3": 14.68, "formation_energy_eV_per_atom": -0.274, "band_gap_eV": 0.0, "magnetic_order": "none"}, "structure": {"cell": {"a": 5.225, "c": 8.986}, "sites": [["Y", "4f", "1/3", "2/3", 0.0655], ["Os", "2a", 0, 0, 0], ["Os", "6h", 0.8292, 0.6584, 0.25]], "relaxed_in": "PBE0", "starting_structure": "a calculated one from the Materials Project", "before_relaxation": {"space_group": "P6_3/mmc", "cell": {"a": 5.278, "c": 8.931}, "sites": [["Y", "4f", "1/3", "2/3", 0.0657], ["Os", "2a", 0, 0, 0], ["Os", "6h", 0.8288, 0.6576, 0.25]]}}, "notes_on_the_results": {"notes": ["Relaxed YOs₂: space group P6_3/mmc, 12 atoms in the primitive cell, 17.70 Å³ per atom, 14.68 g/cm³", "Neighbours: Y has 12 Os (3 at 3.07, 6 at 3.09 and 3 at 3.19 Å) and 4 Y (3 at 3.24 and 1 at 3.32 Å). Os1 has 6 Os at 2.73 Å and 6 Y at 3.07 Å [icosahedron]. Os2 has 6 Os (2 at 2.55, 2 at 2.68 and 2 at 2.73 Å) and 6 Y (4 at 3.09 and 2 at 3.19 Å) [icosahedron].", "Formation energy: −0.274 eV per atom, from hcp Y (space group P6_3/mmc, ferromagnetic in the lowest state that our search found in PBE0, unlike the real metal) and hcp Os (space group P6_3/mmc).", "Magnetism: no moments. No lower state with moments came from a search in r²SCAN, or from a start with high spins in PBE0.", "r²SCAN had relaxed the crystal to 17.87 Å³ per atom.", "Band gap (PBE0): none, so it is a metal."]}, "run_times": {"this_calculation": ["r²SCAN single point, 18 runs (12 atoms): from 5 s (75 k-points) to 38 s (196 k-points, spin-polarised, light settings) on 4 vCPUs (AMD EPYC), summing to 5.5 min.", "r²SCAN single point, 7 runs (spin-polarised): from 10 s (12 atoms, 196 k-points, light settings) to 28 s (24 atoms, 96 k-points, light settings) on 16 vCPUs (AMD EPYC), summing to 2.3 min.", "r²SCAN relaxation, 2 runs (12 atoms, 245 k-points, spin-polarised, 6 steps): 18 s each on 16 vCPUs (AMD EPYC).", "PBE0 single point, 3 runs (12 atoms, 75 k-points): from 1.7 min to 4.3 min (spin-polarised) on 16 vCPUs (Intel Xeon), summing to 9.0 min.", "PBE0 relaxation, 2 runs (12 atoms, 75 k-points, 6 steps): 3.8 min and 7.2 min (spin-polarised) on 16 vCPUs.", "Together these used 6.5 vCPU-hours."]}}